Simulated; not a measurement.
{"formula": "LaNi3", "space_group": "R-3m", "property": "Bader charges", "method": {"name": "r²SCAN, with Bader's analysis of the density", "program": "our DFT code", "known_error": "In our tests on over 100 crystals, our DFT code's and VASP's mean charges of an element differed by 0.01 e in the median, and by about 0.3 e at most, in perchlorates, where our DFT code's match a calculation with all the electrons."}, "notes": ["Sites are numbered by element in the order of the structure's list, and are given only where an element's atoms differ by 0.05 e or more.", "A Bader charge is not an oxidation state: in a salt it's usually smaller, and in an alloy it also counts how the atoms share the space.", "Our own script averages the atoms' charges, and gives any maximum of the density on a bond between two like atoms of a non-metal or metalloid to those atoms.", "Electrons between the atoms, as in an electride, count as an atom's unless the density has a maximum there.", "The remaining notes are on the crystal's structure and ground state.", "A crystal with this formula and space group has been made, but this one began from another, predicted structure, and needn't have the same arrangement of atoms."], "caution": "The crystal's structure or ground state is in some doubt; see the notes after the results.", "values": {"mean_charges_e": {"La": 1.42, "Ni": -0.47}, "charges_of_unlike_sites_e": {"Ni1": -0.42, "Ni2": -0.5}, "mean_basin_volumes_Å3": {"La": 22.4, "Ni": 15.4}}, "structure": {"cell": {"a": 4.102, "c": 14.097}, "sites": [["La", "3a", 0, 0, 0], ["Ni", "3b", 0, 0, 0.5], ["Ni", "6c", 0, 0, 0.1877]], "relaxed_in": "r²SCAN", "starting_structure": "a calculated one from the Alexandria database"}, "ground_state": {"method": "r²SCAN", "program": "our DFT code", "energy_above_hull_meV_per_atom": 23, "magnetic_order": "ferromagnetic", "kind_of_order_is_decided_in_this_method": false}, "notes_on_the_results": {"notes": ["The remaining notes are on the crystal's structure and ground state.", "Another structure of this formula, a measured one (COD 1539220) in space group R-3m too but with its atoms arranged differently, lies 16 meV per atom below the crystal.", "The magnetic order is undecided, since the lowest states are too close to rank with confidence. DFT often gives a metal weak moments that the real one lacks, so this one's may not be real."]}, "run_times": {"this_property": ["Our DFT code, r²SCAN single point with Bader charges (4 atoms, 4,000 k-points, spin-polarised): 27 s on 16 vCPUs (AMD EPYC)."]}}